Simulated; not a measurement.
{"formula": "Sr3Au2In4", "space_group": "C2/m", "property": "orbital make-up of the electronic states", "method": {"name": "r²SCAN, with Löwdin's projections of the states", "program": "our DFT code", "known_error": "In our tests on 61 crystals, our DFT code and VASP agreed within 0.05 eV on a centre and 1 point on a share nine times in ten, but another choice of orbitals often changes a share by 10 to 60% of itself, and typically moves a centre by 0.1 eV, or by 0.3 for an early metal's d and 0.7 for a metal's p."}, "notes": ["Our DFT code projects the states on free atoms' orbitals, made orthogonal by Löwdin's method, and our own script averages over energy, so counts and shares are approximate.", "A shell's centre is the mean energy of the middle 80% of its filled states, over all its element's atoms, and its marks are the means around their 10% and 90% points. Its count includes its share of the bonds, so a formally empty shell has one too.", "Energies are from the Fermi level, and states are counted down to −12 eV, or −17 for In 5s and In 5p. A shell may have gaps between its marks, so its centre is a mean and needn't be a level. Weight in a distant band can pull a mark far out, and the centre too.", "Densities of states are of both spins, and are converged to about 5%, except beside narrow peaks and in dips. Those at the Fermi level are averaged over about 0.1 eV, so beside a steep edge they take in its tail.", "The rest of the states lies in shells that aren't named, such as most elements' outer s, or in no orbital, as between the atoms. Most metals' empty p shells aren't projected on, so their neighbours' counts and shares take in part of that weight.", "The empty d shell of Sr is projected on for the shares, and not for the counts.", "The d shell of Sr is wide enough to take in part of the neighbours' states, so its weight at the Fermi level can be too high.", "These states are calculated without spin–orbit coupling, which would split Au 5d and In 5p."], "structure": {"cell": {"a": 11.858, "b": 4.81, "c": 9.548, "beta": 112.14}, "sites": [["Sr", "2a", 0, 0, 0], ["Sr", "4i", 0.3155, 0, 0.3615], ["Au", "4i", 0.4011, 0, 0.7328], ["In", "4i", 0.0152, 0, 0.3525], ["In", "4i", 0.2546, 0, 0.9129]], "relaxed_in": "r²SCAN", "starting_structure": "a calculated one from the Alexandria database"}, "values": {"filled_shells": {"Au 5d": {"electrons_per_atom": 9.7, "centre_eV": -4.4, "lower_mark_eV": -5.0, "upper_mark_eV": -3.9}, "In 5s": {"electrons_per_atom": 1.3, "centre_eV": -5.39, "lower_mark_eV": -7.3, "upper_mark_eV": -1.9}, "In 5p": {"electrons_per_atom": 2.6, "centre_eV": -1.91, "lower_mark_eV": -5.4, "upper_mark_eV": -0.3}}, "states_at_the_fermi_level_per_eV_per_atom": 0.46, "mean_states_per_eV_per_atom_in_ranges_from_the_fermi_level": {"−1.5 to 0 eV": 0.55, "−0.3 to 0 eV": 0.55, "0 to 0.3 eV": 0.34, "0 to 1.5 eV": 0.34}, "shares_at_the_fermi_level_percent": {"In 5p": 56, "Sr 4d": 30, "Au 5d": 3, "In 5s": 3, "the rest": 7}, "states_at_the_fermi_level_per_eV_per_atom_of_its_element": {"Sr 4d": 0.42, "Au 5d": 0.073, "In 5s": 0.028, "In 5p": 0.59}}, "ground_state": {"method": "r²SCAN", "program": "our DFT code", "energy_above_hull_meV_per_atom": 14, "magnetic_order": "none"}, "notes_on_the_results": {"notes": ["Within 1.5 eV of the Fermi level the density of states, per eV and atom and averaged over about 0.1 eV, is highest (0.76) at −0.55 eV. It stays above half of that from −1.28 to +0.08 eV. Within 1.5 eV of the Fermi level it is lowest (0.25) at +0.40 eV."]}, "run_times": {"this_property": ["Our DFT code, r²SCAN single point with density of states, 2 runs (9 atoms, 9×9×9 k-mesh, 16×16×16 k-mesh for the density of states): 72 s to 1.7 min each on 16 vCPUs (AMD EPYC).", "Of these, the runs added for the analysis of the shells (methods run: r²SCAN) used 19 vCPU-minutes.", "Of these, the runs added for the analysis of the Fermi level (methods run: r²SCAN) used 28 vCPU-minutes.", "A calculation may also rest on runs that weren't added for it."]}}